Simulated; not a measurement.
{"formula": "YNi4Sn12", "space_group": "Im-3", "property": "Mössbauer parameters", "of": {"nucleus": "119Sn"}, "method": {"name": "r²SCAN", "program": "dft", "known_error": "In our tests its isomer shifts missed 27 measured ones by 0.12 mm/s on average, and its splittings were typically a quarter off, and too large for tin(II)."}, "notes": ["The parameters are for atoms at rest. Velocities are for the γ ray of 23.87 keV. The splitting has the sign of eQVzz, for the excited level's tabulated quadrupole moment Q of −132 mb (Stone, IAEA, INDC(NDS)-0833, 2021).", "The isomer shift is against CaSnO₃ or SnO₂, from the density at the nucleus by a straight line that is fitted to the measured shifts of 27 sites. How well it ranks similar crystals hasn't been tested.", "Spin–orbit coupling is left out, which can move the gradients at and beside Sn. In our tests it moved some heavy elements' by next to nothing, and Bi's in Bi₂Se₃ by over half.", "The remaining notes are on the crystal's structure and ground state.", "r²SCAN puts grey tin, the reference for Sn, about 0.1 eV per atom too far below white tin, the metal (against the real difference in Mehl et al., arXiv:2010.07168). So a metal's formation energy can be about 0.1 eV too high for each Sn atom, as our fit to measured intermetallics also finds, with a wide scatter. That changes its energy above the hull only where elemental Sn is a competing phase."], "values": {"sites": {"Sn": {"isomer_shift_mm_per_s": 2.22, "quadrupole_splitting_mm_per_s": 1.19, "Vzz_1e21_V_per_m2": -13.4, "asymmetry": 0.66, "Vzz_axis": "along ⟨100⟩"}}}, "structure": {"cell": {"a": 9.15}, "sites": [["Y", "2a", 0, 0, 0], ["Ni", "8c", 0.25, 0.25, 0.25], ["Sn", "24g", 0, 0.1668, 0.336]], "relaxed_in": "r²SCAN", "starting_structure": "a calculated one from the Alexandria database"}, "ground_state": {"method": "r²SCAN", "program": "dft", "energy_above_hull_meV_per_atom": 64, "magnetic_order": "none"}, "notes_on_the_results": {"notes": ["By Löwdin's projections, Sn's valence shell holds 1.53 s and 2.60 p electrons, of which the p orbital along the axis of Vzz holds 0.95 electrons, and the two across it 0.83 each on average. These counts move charge from anions to cations, so they compare only between sites with like neighbours, and to about 0.03 electron. In our tests an imbalance of under 0.2 electron followed the gradient poorly. In a few test crystals an s electron was worth about +3.6 mm/s of shift, and a p electron −0.4."]}, "run_times": {"this_property": ["r²SCAN single point with electric field gradients (17 atoms, 8×8×8 k-mesh): 19 s on 16 vCPUs (Intel Xeon).", "r²SCAN single point with electric field gradients (17 atoms, 256 k-points): 37 s on 4 vCPUs (Intel Xeon).", "r²SCAN single point (17 atoms, 256 k-points): 67 s on 4 vCPUs (Intel Xeon).", "Together these used 12 vCPU-minutes."]}}